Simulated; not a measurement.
{"formula": "KMgInAs2", "space_group": "C2/m", "property": "Bader charges", "method": {"name": "r²SCAN+rVV10, with Bader's analysis of the density", "program": "our DFT code", "known_error": "In our tests on over 100 crystals, our DFT code's and VASP's mean charges of an element differed by 0.01 e in the median, and by about 0.3 e at most, in perchlorates, where our DFT code's match a calculation with all the electrons."}, "notes": ["Sites are numbered by element in the order of the structure's list, and are given only where an element's atoms differ by 0.05 e or more.", "A Bader charge is not an oxidation state: in a salt it's usually smaller, and in an alloy it also counts how the atoms share the space.", "Our own script averages the atoms' charges, and gives any maximum of the density on a bond between two like atoms of a non-metal or metalloid to those atoms."], "caution": "The crystal's structure or ground state is in some doubt; see the notes after the results.", "values": {"mean_charges_e": {"K": 0.81, "Mg": 1.6, "In": 0.68, "As": -1.54}, "charges_of_unlike_sites_e": {"As1": -1.32, "As2": -1.77}, "mean_basin_volumes_Å3": {"K": 24.3, "Mg": 6.7, "In": 25.0, "As": 43.7}}, "structure": {"cell": {"a": 13.924, "b": 4.378, "c": 9.708, "beta": 98.33}, "sites": [["K", "4i", 0.1514, 0, 0.1618], ["Mg", "4i", 0.1816, 0, 0.5705], ["In", "4i", 0.4471, 0, 0.3085], ["As", "4i", 0.1271, 0, 0.8209], ["As", "4i", 0.3712, 0, 0.5683]], "relaxed_in": "r²SCAN+rVV10", "starting_structure": "a calculated one from the Alexandria database"}, "ground_state": {"method": "r²SCAN+rVV10", "program": "our DFT code", "energy_above_hull_meV_per_atom": 72, "magnetic_order": "none"}, "notes_on_the_results": {"notes": ["The basins leave out 2% of the cell, where the density is under 0.001 electrons per bohr³.", "The remaining notes are on the crystal's structure and ground state.", "The crystal lies 72 meV per atom above another structure of this formula, one from our own calculations in space group P2/m.", "At its size, the gap in r²SCAN+rVV10 is typically 20 to 40% too narrow, by our tests, and can be under half the real one."]}, "run_times": {"this_property": ["Our DFT code, r²SCAN+rVV10 single point with Bader charges (10 atoms, 144 k-points): 11 s on 16 vCPUs (AMD EPYC)."]}}